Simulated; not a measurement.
{"formula": "Na2Ti(BO3)2", "space_group": "C2/m", "property": "spin–orbit splittings at the band edges", "method": {"name": "r²SCAN with spin–orbit coupling", "program": "dft", "known_error": "In our tests on 11 semiconductors with no atom heavier than tellurium, r²SCAN's split-off energies were typically 5% under the measured ones (in Carrier and Wei, arXiv:cond-mat/0403409), while its gaps are usually too narrow, and its spin splittings have had only one test against measurement (Sakano et al., arXiv:1205.3005)."}, "notes": ["The bands, and so the gap, were made self-consistent with spin–orbit coupling, with no atom moved.", "The crystal has an inversion, which with time reversal keeps every level twofold, so no band's spins are split.", "The remaining notes are on the crystal's structure and ground state.", "The gap in r²SCAN is typically 20 to 30% too narrow, by our tests."], "structure": {"cell": {"a": 8.514, "b": 5.078, "c": 5.912, "beta": 118.1}, "sites": [["Na", "4i", 0.1982, 0, 0.6461], ["Ti", "2a", 0, 0, 0], ["B", "4i", 0.4315, 0, 0.2154], ["O", "4i", 0.2539, 0, 0.1382], ["O", "8j", 0.0245, 0.2674, 0.2559]], "relaxed_in": "r²SCAN", "starting_structure": "a calculated one from the Alexandria database"}, "values": {"r²SCAN_gap_without_the_coupling_eV": 2.78, "r²SCAN_gap_with_the_coupling_eV": 2.78, "valence_top_at": "Γ", "conduction_bottom_at": "Γ", "valence_spin_splitting_meV": 0, "valence_spin_splitting_coefficient_α_eV_Å": 0, "conduction_spin_splitting_meV": 0, "conduction_spin_splitting_coefficient_α_eV_Å": 0}, "ground_state": {"method": "r²SCAN", "program": "dft", "energy_above_hull_meV_per_atom": 8, "magnetic_order": "none"}, "notes_on_the_results": {"notes": ["Without the coupling, neither edge is a threefold level that lies clear of the other bands, so no split-off energy is given."]}, "run_times": {"this_property": ["r²SCAN+SOC single point with band energies (11 atoms, 84 k-points, with a search for the band edges over many further k-points): 6 s on 16 vCPUs (Intel Xeon)."]}}